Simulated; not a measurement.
{"formula": "YbAl2Ge2", "space_group": "P-3m1", "property": "relaxed structure and formation energy", "method": {"name": "r²SCAN", "program": "dft", "known_error": "On alloys and other crystals with few anions or none in our tests, it missed measured formation enthalpies by 0.05 eV per atom and volumes by 1.5% on average."}, "notes": ["A learned potential took the relaxation's first steps, and DFT finished it. No distortion of lower symmetry was looked for, except any that an order of spins or orbitals brings, so the crystal may be unstable against one.", "The hull is built from a list of measured and predicted phases of these elements, in the same method. Most of those were relaxed by a learned potential and then loosely by DFT, which in a few left the potential's cell as it was.", "The states at the Fermi level are averaged over about 0.1 eV.", "The formation energy is relative to fcc Yb, fcc Al and diamond Ge.", "Our list of phases has no other structure of this formula, so none was compared.", "r²SCAN binds trivalent Yb too weakly, by about 0.6 eV for each Yb atom beyond its usual error, and divalent YbCl₂ by 0.4, in our tests against measurement. It also puts Yb's filled 4f levels too high, which narrows the gap of a compound of divalent Yb or closes it."], "structure": {"cell": {"a": 4.179, "c": 6.878}, "sites": [["Yb", "1a", 0, 0, 0], ["Al", "2d", "1/3", "2/3", 0.3661], ["Ge", "2d", "1/3", "2/3", 0.7446]], "relaxed_in": "r²SCAN", "before_relaxation": {"source": "a measured one from the Crystallography Open Database", "space_group": "P-3m1", "cell": {"a": 4.179, "c": 7.055}, "sites": [["Yb", "1a", 0, 0, 0], ["Al", "2d", "1/3", "2/3", 0.368], ["Ge", "2d", "1/3", "2/3", 0.7415]]}}, "values": {"formation_energy_eV_per_atom": -0.499, "energy_above_hull_meV_per_atom": 0, "cohesive_energy_eV_per_atom": 3.89, "band_gap_eV": 0.0, "states_at_fermi_level_per_eV_per_atom": 0.36, "unenhanced_sommerfeld_coefficient_mJ_per_K2_per_mol_of_atoms": 0.84, "density_g_per_cm3": 5.94, "volume_Å3_per_atom": 20.8, "magnetic_order": "none", "formation_energy_with_spin_orbit_eV_per_atom": -0.497, "band_gap_with_spin_orbit_eV": 0.0, "states_at_fermi_level_with_spin_orbit_per_eV_per_atom": null, "dimensions_of_bonding": 3, "is_polar": false, "nearest_neighbours_Å": {"Al–Ge": 2.53, "Yb–Ge": 2.98}, "neighbours": {"Yb": "6 Ge at 2.98 Å and 6 Al at 3.49 Å", "Al": "4 Ge (3 at 2.53 and 1 at 2.60 Å), 3 Al at 3.04 Å and 3 Yb at 3.49 Å", "Ge": "4 Al (3 at 2.53 and 1 at 2.60 Å) and 3 Yb at 2.98 Å"}, "lowest_mixture_of_other_formulas": [{"formula": "YbAl2Ge3", "space_group": "Cmc2_1", "share_of_atoms": 0.554, "formation_energy_eV_per_atom": -0.355, "structure_is_by_analogy": true}, {"formula": "Yb7Al5Ge8", "space_group": "C2/m", "share_of_atoms": 0.308, "formation_energy_eV_per_atom": -0.669, "structure_is_from": "the Materials Project"}, {"formula": "Al", "share_of_atoms": 0.139}], "energy_above_that_mixture_meV_per_atom": -97}, "measured": ["Measured at an unlisted temperature: a = 4.179 Å and c = 7.055 Å (Zhao et al., Zeitschrift für Kristallographie - New Crystal Structures 215, 200, 2000; COD 8101261). The relaxed volume is 2.5% smaller. In the measured cell, the relaxed fractional coordinates put every atom within 0.03 Å of its measured place.", "Measurements find no magnetic order, from the magnetic susceptibility (a Pauli paramagnet; Kranenberg et al., Solid State Sciences, 2000).", "Measured: volume 21.34 Å³/atom (293 K, diffraction).", "Measured: volume 21.38 Å³/atom (293 K, diffraction)."], "notes_on_the_results": {"notes": ["The values with spin–orbit coupling rest on a further run, with no atom moved. All the others leave it out. The states vary steeply with energy near the Fermi level, so their average can be far from the density at that level itself.", "The relaxed crystal is itself among the listed phases, one from the Materials Project, and the Materials Project or the COD lists a sample in its space group.", "No moments survive from a start with parallel spins. The first, coarse run had moments, which died in the relaxation."]}, "run_times": {"relaxation_and_ground_state": ["r²SCAN single point, 4 runs (5 atoms): from 7 s (375 k-points, light settings) to 38 s (144 k-points, spin-polarised) on 4 vCPUs (Intel Xeon), summing to 73 s.", "r²SCAN relaxation, 2 runs (5 atoms, 450 k-points, spin-polarised, 5 steps): 54 to 73 s each on 4 vCPUs (AMD EPYC 9R45).", "r²SCAN single point with band energies (5 atoms, 450 k-points, bands at 231 k-points): 4 s on 16 vCPUs (AMD EPYC).", "r²SCAN single point with density of states (5 atoms, 240 k-points, 1,920-point k-mesh for the density of states): 11 s on 4 vCPUs (Intel Xeon 6975P-C).", "r²SCAN+SOC single point with density of states (5 atoms, 240 k-points, 1,920-point k-mesh for the density of states): 16 s on 16 vCPUs (AMD EPYC).", "Together these used 19 vCPU-minutes."]}}